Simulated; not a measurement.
{"formula": "BaCaPd", "space_group": "P2_1/m", "property": "electric field gradients and quadrupole couplings", "method": {"name": "r²SCAN", "program": "our DFT code", "known_error": "In our tests on 74 crystals, 83 quadrupole couplings of various elements lay typically 10% from the measured ones, and within 25% four times in five, though small ones can be far off."}, "notes": ["The gradients are for atoms at rest. Vzz is the tensor's principal value of largest size. A coupling is the size of eQVzz/h, for the isotope's tabulated quadrupole moment Q (Stone, IAEA, INDC(NDS)-0833, 2021).", "The gradient at Pd is what is left of large parts that cancel. In our repeats of gradients over 0.3 × 10²¹ V/m² that passed our other checks, our DFT code's and VASP's sizes differed by over a quarter at 3 of 36 sites of Pd and 12 of 55 of Pt."], "caution": "Some of these results are doubtful; see the notes after them.", "structure": {"cell": {"a": 5.82, "b": 5.533, "c": 6.504, "beta": 99.96}, "sites": [["Ba", "2e", 0.2145, 0.25, 0.3982], ["Ca", "2e", 0.6992, 0.25, 0.9969], ["Pd", "2e", 0.1675, 0.25, 0.8642]], "relaxed_in": "r²SCAN", "starting_structure": "a calculated one from the Alexandria database"}, "values": {"sites": {"Ba": {"Vzz_1e21_V_per_m2": -6.43, "asymmetry": 0.76, "Vzz_axis": "towards a neighbouring Pd", "isotope": "137Ba", "quadrupole_coupling_size_MHz": 36.7, "highest_NQR_line_MHz": 20.1}, "Ca": {"Vzz_1e21_V_per_m2": 2.9, "asymmetry": 0.17, "isotope": "43Ca", "quadrupole_coupling_size_MHz": 2.86, "highest_NQR_line_MHz": 0.61}, "Pd": {"Vzz_1e21_V_per_m2": 5.5, "asymmetry": 0.43, "isotope": "105Pd", "quadrupole_coupling_size_MHz": 87.8, "highest_NQR_line_MHz": 25.5}}}, "ground_state": {"method": "r²SCAN", "program": "our DFT code", "energy_above_hull_meV_per_atom": 68, "magnetic_order": "none"}, "notes_on_the_results": {"notes": ["At Ca and Pd, a coarser mesh of k-points may change the gradient by up to a quarter, or by 0.04 × 10²¹ V/m² where it is small."]}, "run_times": {"this_property": ["Our DFT code, r²SCAN single point with electric field gradients, 2 runs (6 atoms): 12 s (896 k-points) and 24 s (1,980 k-points) on 16 vCPUs (AMD EPYC)."]}}